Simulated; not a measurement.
{"formula": "CdPt3O6", "space_group": "Cmmm", "property": "band gap", "method": {"name": "HSE06, without phonons or spin–orbit coupling, but for the values that name the coupling", "program": "dft", "known_error": "We have no test on such crystals, and in our tests on nine compounds of Pd, Pt or Ir without moments, none an oxide, fluoride or chloride, HSE06 missed the measured gap by 0.3 eV on average, either way."}, "notes": ["The change that spin–orbit coupling makes to the gap is from HSE06 made self-consistent with it.", "Coordinates of k are in the reciprocal axes of the conventional cell."], "values": {"band_gap_eV": 1.21, "gap_type": "direct", "valence_top_at": "zone-boundary point k = (0, 1, 0.5)", "conduction_bottom_at": "zone-boundary point k = (0, 1, 0.5)", "least_direct_gap_eV": 1.21, "band_gap_with_spin_orbit_eV": 1.11, "gap_type_with_spin_orbit": "indirect, but nearly direct", "least_direct_gap_with_spin_orbit_eV": 1.13}, "structure": {"cell": {"a": 7.224, "b": 10.195, "c": 3.188}, "sites": [["Cd", "2a", 0, 0, 0], ["Pt", "2b", 0.5, 0, 0], ["Pt", "4f", 0.25, 0.25, 0.5], ["O", "4j", 0, 0.1624, 0.5], ["O", "8p", 0.2061, 0.3705, 0]], "relaxed_in": "r²SCAN", "starting_structure": "a calculated one from the Materials Project"}, "ground_state": {"method": "r²SCAN", "program": "dft", "energy_above_hull_meV_per_atom": 0, "band_gap_eV": 0.43, "band_gap_with_spin_orbit_eV": 0.37, "magnetic_order": "none"}, "notes_on_the_results": {"notes": ["The coupling changes the ground state's gap, and its direct gaps on average, by so little that the bands are taken not to be inverted by it."]}, "run_times": {"this_property": ["HSE06 single point with band energies (10 atoms, 150 k-points, bands at 5 k-points): 32 s on 16 vCPUs (AMD EPYC).", "HSE06+SOC single point with band energies (10 atoms, 150 k-points, bands at 1 k-point): 3.0 min on 16 vCPUs (AMD EPYC).", "Together these used 57 vCPU-minutes."]}}